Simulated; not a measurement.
{"material": "amorphous SiO₂/largely crystalline HfO₂ with an oxide layer of 75% Tl and 25% Ti", "family": "dipole layers between amorphous silica and largely crystalline hafnia", "design": {"dopant": "Tl", "codopant": "Ti", "share": 25}, "added_cations_1e14_per_cm2": {"Ti": 1.81, "Tl": 5.44}, "method": "Learned potentials made this structure. NEP89 quenched the two films, and PET-MAD relaxed them, and then, with every mass set to 25 u, melted the middle of the stack at 5000 K, held it at 3200 K for 4.5 ps, cooled it to 1400 K in 9 ps and then to 100 K, and relaxed it. r²SCAN at 500 eV (PAW, Γ point, dipole correction) then relaxed it for up to 12 steps, towards 0.12 eV/Å. Atoms tagged 0 stayed where the potentials put them, and those tagged 2 moved as one body. The undoped stacks' and crystalline oxides' values were calculated beforehand in the DFT code, with the same PAW files. A threshold shift is the vacuum step of a blank, which is the same stack with a layer of HfO₂, less this stack's.", "check_against_measurements": "This method missed its check: for six elements, differences between mean shifts were 0.32 V off, where 0.25 was allowed and predicting no change gives 0.44. That supports a large change's direction, and not its size. The other quantities are unchecked. Measured with Ti alone, in other stacks: about +0.25 V for 1 nm of its oxide (Maeng et al., Applied Physics Letters 96, 082905, 2010). No measured shift was compared for Tl.", "limits": "There is no silicon channel, gate metal or fixed charge, and the layer was put at the interface by hand. The potentials have no explicit long-range electrostatics. PET-MAD's energies favour large dipoles more than r²SCAN's do, so it probably exaggerates differences between layers. The slab's free faces can set its gap. The melt's height is fixed by an assumed volume for each oxide, which the added thickness mostly repeats.", "note": "This is one small glass. Its step scatters from glass to glass by 0.6 to 1.2 V, depending on the layer, so only the mean of many is a prediction. A state's shares are as the DFT code divides it among the atoms, and another division would give other shares.", "zero_of_the_shifts": "The blank only adds HfO₂ to HfO₂, which should shift nothing, yet its vacuum step lies 0.26 ± 0.05 V from that of the stack with no layer, for an unknown cause. So the zero of these shifts is unsure by about that much, and those from the blank were mostly more negative than the measured ones.", "threshold_shift_of_all_cells_V": {"mean": -0.962, "standard_error": 0.072, "cells": 125, "mean_from_the_stack_with_no_layer": -0.69}, "r2SCAN": {"vacuum_step_hafnia_less_silica_eV": -0.69, "slab_gap_eV": 2.916, "highest_filled_state_shares": {"O": 0.56, "Si": 0.01, "Hf": 0.03, "Ti": 0.01, "Tl": 0.4}, "lowest_empty_state_shares": {"O": 0.21, "Si": 0.0, "Hf": 0.05, "Ti": 0.69, "Tl": 0.04}, "threshold_shift_V": -0.605, "largest_force_left_eV_per_angstrom": 0.09, "dopants": {"Ti": {"effective_coordination_number": 3.96, "oxygen_bond_angstrom": 1.844, "share_of_its_oxygens_on_Si": 0.25, "share_of_its_oxygens_on_Hf": 0.62}, "Tl": {"effective_coordination_number": 3.83, "oxygen_bond_angstrom": 2.675, "share_of_its_oxygens_on_Si": 0.46, "share_of_its_oxygens_on_Hf": 0.67}}, "Si_O_Si_bridges": 43, "oxygens_on_one_Si": 10, "O_O_bonds": 0}, "structure_from_the_learned_potentials": {"cell_angstrom": [10.5, 10.5, 29.0], "elements": "O O Si O O O O Si O O O Si O O O Si O Si Si O O O O O O O Si O Si Si O O O Si O O Si O Si O Si O O O O Si O O Si O Si O O O O Si O O Si O O Si Si O O Si Si O Si Si O O O O Hf O O O O O O O O O Hf Hf O Hf Hf O O Hf O Hf O O O Hf O Hf Hf O O O O O O Hf Hf O O O Hf Hf O O Hf O Hf O O Hf O O O Hf O O O O Hf Hf O Hf O O O Hf O O O O Hf Hf Ti O Tl Ti O Tl Tl O O O Tl O Tl Tl O", "tags": "100010011000011001001011001001101010111110011001111100111000010011110011221211122212221211122112112121212221221112121211222212211112221121112121111111111111111", "positions_angstrom": [[6.338, 9.206, 9.877], [10.329, 9.98, 5.5], [3.38, 1.358, 6.203], [6.757, 5.049, 8.397], [1.023, 9.169, 9.733], [6.169, 8.656, 5.7], [4.841, 9.188, 7.882], [2.374, 9.377, 10.616], [3.736, 6.109, 12.746], [3.032, 5.545, 5.275], [8.821, 7.913, 5.576], [7.364, 7.682, 6.244], [7.902, 3.769, 6.428], [7.918, 7.292, 10.369], [3.768, 2.057, 10.71], [0.332, 0.782, 6.319], [10.494, 8.426, 7.609], [4.331, 2.074, 9.182], [10.331, 9.633, 8.698], [9.469, 2.91, 8.424], [9.267, 4.128, 10.82], [4.723, 3.605, 9.024], [4.715, 5.969, 10.166], [5.602, 1.038, 9.159], [10.488, 4.592, 6.72], [1.016, 7.548, 5.31], [10.277, 3.415, 9.768], [3.54, 8.05, 5.938], [9.413, 3.357, 6.864], [4.32, 6.907, 11.467], [7.828, 1.65, 17.614], [0.295, 0.471, 7.922], [0.542, 2.184, 10.546], [10.304, 8.426, 5.978], [3.085, 7.976, 11.107], [1.853, 0.997, 5.883], [1.056, 1.428, 11.921], [5.753, 7.524, 11.956], [3.125, 6.703, 14.166], [7.901, 5.853, 12.43], [3.804, 1.959, 12.347], [9.912, 2.078, 5.996], [6.963, 6.157, 5.94], [6.597, 4.224, 10.83], [0.85, 4.529, 9.2], [3.625, 4.202, 6.041], [1.872, 6.428, 7.441], [4.205, 0.45, 12.832], [7.664, 8.456, 9.302], [3.648, 10.065, 9.903], [5.691, 4.761, 9.612], [1.749, 10.441, 11.695], [3.558, 1.579, 7.81], [3.666, 2.724, 5.352], [4.073, 6.13, 15.392], [5.104, 9.998, 9.215], [3.222, 8.329, 14.122], [4.324, 0.111, 5.736], [2.386, 6.914, 5.957], [5.187, 4.408, 6.409], [7.48, 7.823, 7.843], [7.393, 7.335, 11.943], [4.714, 9.126, 6.281], [2.556, 3.998, 7.265], [10.308, 1.231, 12.912], [5.434, 5.816, 16.213], [7.941, 4.372, 11.731], [2.225, 2.282, 12.69], [6.7, 4.818, 6.786], [1.29, 4.928, 7.677], [8.109, 8.483, 12.762], [8.852, 9.596, 9.332], [6.337, 5.728, 23.66], [1.087, 8.482, 21.9], [4.332, 5.558, 19.435], [1.079, 5.754, 21.709], [9.83, 9.912, 20.038], [6.144, 1.75, 19.497], [6.172, 7.147, 16.701], [4.591, 8.484, 21.888], [4.59, 0.508, 21.703], [6.338, 0.478, 23.656], [4.867, 7.408, 19.3], [2.835, 5.729, 23.654], [9.84, 9.602, 22.197], [8.085, 1.764, 23.293], [2.549, 5.888, 18.468], [8.086, 7.013, 23.29], [9.398, 1.539, 14.656], [8.813, 3.222, 15.578], [7.992, 4.164, 18.006], [4.587, 1.766, 23.287], [4.586, 3.232, 21.898], [0.836, 0.746, 19.654], [6.236, 4.584, 19.945], [9.837, 8.166, 23.725], [5.607, 9.789, 15.025], [9.689, 2.89, 17.479], [6.335, 8.169, 23.712], [4.588, 0.347, 19.402], [4.587, 7.018, 23.282], [7.993, 7.156, 18.925], [6.335, 2.919, 23.721], [9.576, 1.829, 19.364], [1.083, 3.229, 21.897], [9.834, 5.724, 23.66], [8.093, 8.478, 21.9], [6.383, 8.276, 18.366], [9.832, 4.348, 22.19], [9.834, 2.917, 23.718], [5.379, 10.008, 17.715], [2.918, 0.472, 15.52], [8.104, 5.401, 19.605], [2.834, 4.35, 22.19], [1.249, 2.542, 18.529], [2.84, 8.168, 23.711], [6.386, 3.092, 14.371], [9.84, 0.476, 23.669], [6.89, 0.285, 16.235], [2.768, 10.092, 20.062], [2.834, 2.918, 23.717], [2.84, 9.601, 22.186], [8.092, 0.503, 21.712], [4.588, 5.753, 21.705], [9.928, 4.659, 20.061], [1.085, 1.765, 23.289], [2.841, 0.477, 23.654], [5.803, 2.247, 16.217], [0.174, 4.626, 17.427], [6.382, 9.693, 20.074], [6.299, 3.071, 18.0], [6.337, 4.35, 22.192], [8.083, 3.225, 21.897], [1.084, 7.015, 23.289], [7.907, 9.661, 17.847], [4.812, 2.934, 13.159], [8.084, 5.753, 21.708], [1.268, 4.506, 19.145], [8.857, 10.359, 15.537], [3.601, 1.542, 18.115], [1.082, 0.506, 21.708], [1.264, 10.431, 17.861], [6.344, 9.601, 22.187], [8.022, 0.475, 19.431], [2.152, 1.239, 16.981], [6.379, 4.894, 15.273], [2.158, 4.148, 15.574], [3.978, 9.978, 14.403], [0.373, 1.81, 16.124], [1.245, 7.876, 19.269], [7.209, 0.229, 12.086], [1.647, 6.155, 14.426], [3.001, 4.138, 20.155], [7.86, 3.35, 12.957], [0.042, 8.149, 13.162], [7.323, 1.311, 14.42], [9.966, 8.695, 16.745], [8.954, 5.678, 15.342], [5.09, 4.848, 17.558]]}, "structure_after_r2SCAN": {"cell_angstrom": [10.5, 10.5, 29.0], "elements": "O O Si O O O O Si O O O Si O O O Si O Si Si O O O O O O O Si O Si Si O O O Si O O Si O Si O Si O O O O Si O O Si O Si O O O O Si O O Si O O Si Si O O Si Si O Si Si O O O O Hf O O O O O O O O O Hf Hf O Hf Hf O O Hf O Hf O O O Hf O Hf Hf O O O O O O Hf Hf O O O Hf Hf O O Hf O Hf O O Hf O O O Hf O O O O Hf Hf O Hf O O O Hf O O O O Hf Hf Ti O Tl Ti O Tl Tl O O O Tl O Tl Tl O", "tags": "100010011000011001001011001001101010111110011001111100111000010011110011221211122212221211122112112121212221221112121211222212211112221121112121111111111111111", "positions_angstrom": [[6.325, 9.198, 9.879], [10.329, 9.98, 5.5], [3.38, 1.358, 6.203], [6.757, 5.049, 8.397], [1.02, 9.166, 9.718], [6.169, 8.656, 5.7], [4.841, 9.188, 7.882], [2.363, 9.368, 10.608], [3.649, 6.057, 12.673], [3.032, 5.545, 5.275], [8.821, 7.913, 5.576], [7.364, 7.682, 6.244], [7.902, 3.769, 6.428], [7.875, 7.261, 10.356], [3.723, 2.045, 10.683], [0.332, 0.782, 6.319], [10.494, 8.426, 7.609], [4.326, 2.075, 9.178], [10.331, 9.633, 8.698], [9.469, 2.91, 8.424], [9.249, 4.147, 10.799], [4.723, 3.605, 9.024], [4.691, 5.978, 10.112], [5.595, 1.035, 9.162], [10.488, 4.592, 6.72], [1.016, 7.548, 5.31], [10.267, 3.424, 9.767], [3.54, 8.05, 5.938], [9.413, 3.357, 6.864], [4.282, 6.879, 11.436], [7.63, 1.532, 17.552], [0.295, 0.471, 7.922], [0.504, 2.18, 10.548], [10.304, 8.426, 5.978], [3.072, 7.968, 11.079], [1.853, 0.997, 5.883], [1.023, 1.41, 11.913], [5.713, 7.466, 11.956], [2.994, 6.646, 14.071], [7.893, 5.858, 12.434], [3.766, 1.934, 12.319], [9.912, 2.078, 5.996], [6.963, 6.157, 5.94], [6.577, 4.247, 10.829], [0.851, 4.526, 9.198], [3.625, 4.202, 6.041], [1.872, 6.428, 7.441], [4.153, 0.419, 12.79], [7.652, 8.442, 9.307], [3.634, 10.061, 9.894], [5.68, 4.771, 9.603], [1.72, 10.431, 11.677], [3.558, 1.579, 7.81], [3.666, 2.724, 5.352], [3.919, 6.068, 15.309], [5.091, 9.995, 9.221], [3.082, 8.277, 14.028], [4.324, 0.111, 5.736], [2.386, 6.914, 5.957], [5.187, 4.408, 6.409], [7.48, 7.823, 7.843], [7.356, 7.331, 11.934], [4.714, 9.126, 6.281], [2.556, 3.998, 7.265], [10.266, 1.171, 12.889], [5.291, 5.733, 16.103], [7.927, 4.383, 11.72], [2.19, 2.266, 12.673], [6.7, 4.818, 6.786], [1.29, 4.928, 7.677], [8.048, 8.528, 12.701], [8.848, 9.575, 9.331], [6.113, 5.619, 23.548], [0.863, 8.373, 21.787], [4.129, 5.43, 19.292], [0.855, 5.645, 21.596], [9.626, 9.805, 19.899], [5.953, 1.658, 19.424], [6.014, 7.066, 16.603], [4.367, 8.375, 21.776], [4.365, 0.4, 21.591], [6.113, 0.369, 23.543], [4.539, 7.312, 19.14], [2.61, 5.62, 23.542], [9.616, 9.493, 22.085], [7.861, 1.656, 23.18], [2.389, 5.677, 18.21], [7.862, 6.905, 23.178], [9.279, 1.437, 14.603], [8.548, 3.083, 15.51], [7.773, 4.068, 17.907], [4.363, 1.658, 23.174], [4.362, 3.123, 21.785], [0.615, 0.662, 19.557], [6.007, 4.466, 19.832], [9.613, 8.058, 23.612], [5.444, 9.661, 14.98], [9.462, 2.807, 17.422], [6.111, 8.06, 23.6], [4.387, 0.295, 19.3], [4.363, 6.91, 23.169], [7.704, 7.075, 18.883], [6.111, 2.81, 23.609], [9.353, 1.733, 19.288], [0.859, 3.121, 21.785], [9.61, 5.616, 23.548], [7.869, 8.37, 21.787], [6.108, 8.186, 18.277], [9.608, 4.24, 22.078], [9.609, 2.808, 23.605], [5.15, 9.936, 17.627], [2.764, 0.422, 15.44], [7.862, 5.308, 19.508], [2.609, 4.241, 22.078], [1.024, 2.476, 18.467], [2.616, 8.059, 23.599], [6.366, 3.016, 14.324], [9.616, 0.367, 23.557], [6.742, 0.186, 16.118], [2.566, 10.034, 19.946], [2.61, 2.809, 23.605], [2.616, 9.492, 22.074], [7.868, 0.394, 21.6], [4.364, 5.645, 21.592], [9.687, 4.56, 19.939], [0.861, 1.656, 23.177], [2.617, 0.368, 23.542], [5.676, 2.136, 16.096], [-0.069, 4.554, 17.323], [6.151, 9.584, 19.968], [6.098, 2.953, 17.902], [6.113, 4.241, 22.079], [7.859, 3.116, 21.785], [0.86, 6.907, 23.176], [7.662, 9.543, 17.748], [4.799, 2.904, 13.093], [7.86, 5.644, 21.596], [1.045, 4.446, 19.038], [8.761, 10.272, 15.514], [3.428, 1.534, 18.031], [0.858, 0.398, 21.596], [1.097, 10.39, 17.745], [6.119, 9.492, 22.074], [7.813, 0.358, 19.346], [1.988, 1.211, 16.887], [6.248, 4.838, 15.16], [2.017, 4.179, 15.615], [3.844, 9.923, 14.329], [0.203, 1.793, 16.051], [1.44, 7.889, 19.02], [7.376, 0.347, 11.874], [1.514, 6.104, 14.325], [2.771, 4.079, 20.046], [7.852, 3.32, 12.914], [-0.062, 8.313, 13.388], [7.209, 1.167, 14.289], [9.691, 8.541, 16.843], [8.866, 5.591, 15.271], [4.941, 4.75, 17.428]]}, "run_times": ["melt and quench of 2 cells with the learned potential PET-MAD, 64 runs (159 atoms): 1,997 to 5,311 s each on 4 vCPUs (AMD EPYC, Intel Xeon).", "r²SCAN relaxation, 125 runs (159 atoms): 112 to 1,273 s each on 16 vCPUs (AMD EPYC, Intel Xeon).", "HSE06 single point, 4 runs (159 atoms): 459 to 720 s each on 16 vCPUs (AMD EPYC)."]}